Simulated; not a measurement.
{"formula": "MnPtGa", "space_group": "P6_3/mmc", "property": "phonon spectrum", "method": {"name": "harmonic phonons by finite displacements in r²SCAN", "program": "The DFT code for the forces and phonopy 4.13 for the interpolation, with our own scripts for the force constants and sums", "known_error": "In our tests on crystals that r²SCAN makes magnetic metals, the highest optical frequency at Γ, without any longitudinal shift, was typically 4% from the measured one and at worst 19% (12 crystals), but it gave a stable ferromagnet (hcp Co) a large imaginary mode in two programs."}, "notes": ["The force constants are from frozen waves at 8 distinct wavevectors, on a superlattice that is at least 11 Å across.", "The electrons are smeared by 0.15 eV, which weakens any anomaly that comes from the Fermi surface.", "The sums over the modes are given whether or not the crystal survives to each temperature, and leave out anharmonicity, thermal expansion, the electrons' part and the spins' part.", "The k-points can move a metal's low modes far: in our tests a denser mesh raised one by half in one metal, and made a large imaginary one real in another.", "An instability that the Fermi surface causes between the calculated wavevectors could be missed, as could a weak one to a uniform strain.", "The Debye temperature is that of a Debye spectrum with the same mean frequency, and can lie far from the usual one, which rests on the sound waves.", "The dispersion's lines are in the reciprocal axes of the conventional cell, and run from Γ up to the wave that doubles the primitive cell. A point with * is interpolated, which is least sure for the lowest branches, and can make a real mode imaginary.", "The values leave out spin–orbit coupling.", "The remaining notes are on the crystal's structure and ground state.", "r²SCAN can give a metal moments that are too large, or that the real one lacks, and can choose the wrong order.", "r²SCAN's large moments on Mn made several metals' volumes over 5% too large in our tests."], "values": {"has_imaginary_modes": false, "highest_frequency_cm-1": 264, "optical_frequencies_at_gamma_cm-1": [70, 70, 71, 86, 122, 147, 147, 147, 159, 159, 228, 228, 229, 229, 251], "frequencies_at_zone_boundary_cm-1": {"A": [45, 45, 45, 45, 80, 80, 118, 118, 156, 156, 156, 156, 203, 203, 229, 229, 229, 229], "M": [59, 59, 63, 72, 74, 93, 117, 121, 136, 138, 146, 162, 175, 214, 219, 227, 245, 262], "L": [62, 62, 70, 70, 92, 92, 120, 120, 144, 144, 166, 166, 193, 193, 230, 230, 237, 237]}, "dispersion_cm-1": {"(ζ, 0, 0)": {"ζ = 0": [0, 0, 0, 70, 70, 71, 86, 122, 147, 147, 147, 159, 159, 228, 228, 229, 229, 251], "ζ = 1/8*": [19, 24, 52, 70, 73, 79, 84, 111, 146, 146, 153, 156, 158, 223, 226, 230, 233, 254], "ζ = 1/4": [35, 44, 70, 76, 80, 93, 94, 98, 143, 145, 148, 156, 163, 217, 226, 228, 239, 258], "ζ = 3/8*": [49, 58, 68, 72, 76, 91, 113, 115, 140, 140, 145, 159, 171, 214, 223, 226, 244, 261], "ζ = 1/2": [59, 59, 63, 72, 74, 93, 117, 121, 136, 138, 146, 162, 175, 214, 219, 227, 245, 262]}, "(ζ, ζ, 0)": {"ζ = 0": [0, 0, 0, 70, 70, 71, 86, 122, 147, 147, 147, 159, 159, 228, 228, 229, 229, 251], "ζ = 1/6*": [40, 52, 72, 77, 79, 87, 101, 103, 141, 147, 149, 155, 164, 219, 219, 234, 238, 260], "ζ = 1/4": [55, 66, 69, 76, 77, 80, 115, 118, 138, 144, 156, 157, 169, 215, 221, 233, 239, 263], "ζ = 1/3*": [64, 64, 71, 77, 77, 78, 118, 118, 137, 152, 152, 165, 165, 214, 230, 230, 235, 264], "ζ = 1/2": [59, 59, 63, 72, 74, 93, 117, 121, 136, 138, 146, 162, 175, 214, 219, 227, 245, 262]}, "(0, 0, ζ)": {"ζ = 0": [0, 0, 0, 70, 70, 71, 86, 122, 147, 147, 147, 159, 159, 228, 228, 229, 229, 251], "ζ = 1/8*": [12, 12, 29, 68, 68, 77, 87, 122, 148, 148, 151, 159, 159, 228, 228, 229, 229, 248], "ζ = 1/4*": [23, 23, 52, 62, 62, 89, 92, 122, 150, 150, 159, 159, 164, 228, 228, 229, 229, 238], "ζ = 3/8*": [34, 34, 54, 54, 68, 87, 108, 121, 154, 154, 158, 158, 182, 222, 229, 229, 229, 229], "ζ = 1/2": [45, 45, 45, 45, 80, 80, 118, 118, 156, 156, 156, 156, 203, 203, 229, 229, 229, 229]}}, "density_of_states": {"bin_width_cm-1": 20, "percent_of_modes": [0, 1, 5, 19, 10, 10, 1, 17, 9, 2, 5, 17, 5, 1]}, "mean_frequency_cm-1": 143, "mean_frequency_by_element_cm-1": {"Mn": 165, "Pt": 98, "Ga": 167}, "debye_temperature_of_the_mean_frequency_K": 275, "widest_gap_cm-1": 14, "branch_groups": [{"branches": 8, "range_cm-1": [0, 122], "kinetic_energy_percent": {"Pt": 64, "Ga": 28}}, {"branches": 10, "range_cm-1": [136, 264], "kinetic_energy_percent": {"Mn": 54, "Ga": 37}}], "zero_point_energy_meV_per_atom": 26.7, "vibrational_free_energy_meV_per_atom": {"50 K": 26, "100 K": 21, "200 K": -2, "298 K": -36, "600 K": -183, "1000 K": -438}, "vibrational_entropy_J_per_K_mol_atoms": {"50 K": 5.0, "100 K": 14.3, "200 K": 28.4, "298 K": 37.7, "600 K": 54.7, "1000 K": 67.3}, "isochoric_heat_capacity_J_per_K_mol_atoms": {"50 K": 9.2, "100 K": 17.5, "200 K": 22.5, "298 K": 23.8, "600 K": 24.7, "1000 K": 24.8}, "isochoric_specific_heat_at_298_K_J_per_g_K": 0.223, "mean_on_site_force_constant_N_per_m": {"Mn": 95, "Pt": 139, "Ga": 135}, "rms_displacement_along_one_axis_at_298_K_Å": {"Mn": 0.087, "Pt": 0.084, "Ga": 0.094}, "rms_displacement_along_one_axis_at_0_K_Å": {"Mn": 0.045, "Pt": 0.033, "Ga": 0.043}, "rms_displacement_by_axis_at_298_K_Å": {"Mn": {"c": 0.076, "perpendicular to c": 0.092}, "Pt": {"c": 0.094, "perpendicular to c": 0.078}, "Ga": {"c": 0.119, "perpendicular to c": 0.078}}}, "structure": {"cell": {"a": 4.326, "c": 5.577}, "sites": [["Mn", "2a", 0, 0, 0], ["Pt", "2c", "1/3", "2/3", 0.25], ["Ga", "2d", "1/3", "2/3", 0.75]], "relaxed_in": "r²SCAN", "starting_structure": "a measured one from the Crystallography Open Database"}, "ground_state": {"method": "r²SCAN", "program": "dft", "energy_above_hull_meV_per_atom": 0, "magnetic_order": "ferromagnetic"}, "notes_on_the_results": {"notes": ["The zone's boundary is listed only where a wave doubles the cell. The softest mode there has 67% of its kinetic energy on Pt, 21% on Ga and 12% on Mn, and moves the atoms mostly perpendicular to c.", "The forces are those of its calculated ferromagnetic order at 0 K."]}, "run_times": {"this_property": ["r²SCAN single point (6 atoms, 1,440 k-points, spin-polarised): 20 s on 4 vCPUs (AMD EPYC).", "r²SCAN single point, 27 runs (spin-polarised): from 42 s (6 atoms, 1,440 k-points) to 4.8 min (24 atoms, 360 k-points) on 16 vCPUs (AMD EPYC), summing to 72 min.", "phonopy, phonon spectrum and thermal properties from given force constants (6 atoms): 1 s on 4 vCPUs (Intel Xeon).", "phonopy, phonon density of states from given force constants (6 atoms): 1 s on 4 vCPUs (Intel Xeon).", "phonopy, phonon dispersion from given force constants (6 atoms): 1 s on 4 vCPUs (Intel Xeon).", "Together these used 19 vCPU-hours."]}}